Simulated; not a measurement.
{"formula": "YMg14Co", "space_group": "Pm", "property": "magnetic ground state among collinear orders", "method": {"name": "r²SCAN", "program": "dft", "known_error": "On metals of V to Ni other than oxides and halides in our tests, it told rightly whether a magnet has a net moment or is an antiferromagnet in 82 of 96, made strong magnets' net moments 14% too large on average, and gave moments to 13 of 22 that have no magnetic order. Its competing phases and elements may have used any of our builds. Put on one zero, their energies agreed within 0.13 meV per atom in nine of ten, but about one magnetic run in fifty ended in another state."}, "notes": ["The moments are spins alone, and a site's is that within a sphere whose radius is about 0.4 of its atom's shortest bond.", "r²SCAN puts the magnetic metals Cr, Fe and Co too low in energy beside many of their compounds, so one that has been made can seem unstable, most of all where that element is among its competing phases.", "Plain r²SCAN's moments in the antiferromagnetic metals that we tested were about right where the measured ones are large, but 1 to 2 μB too high where those are about 2 μB or less. Plain r²SCAN also gives moments, small or large, to many metals that have no magnetic order."], "caution": "Some of these results are doubtful; see the notes after them.", "values": {"magnetic_order": "antiferromagnetic", "kind_of_order_is_decided_in_this_method": true, "net_moment_μB_per_formula_unit": 0.0, "site_moments_μB": {"Co": [1.87, -1.87]}, "list_of_orders": [{"order": "the ground state's order (spins opposed in all of the Co–Co pairs at 6.17 Å, all at 6.29 Å and all at 10.15 Å)", "energy_meV_per_magnetic_atom": -5.3}, {"order": "parallel spins", "energy_meV_per_magnetic_atom": 0}, {"order": "spins opposed in all of the Co–Co pairs at 6.17 Å, none at 6.29 Å and none at 10.15 Å", "energy_meV_per_magnetic_atom": 0.2}, {"order": "spins opposed in all of the Co–Co pairs at 6.17 Å, all at 6.29 Å and none at 10.15 Å", "energy_meV_per_magnetic_atom": 0.5}]}, "structure": {"cell": {"a": 6.169, "b": 10.145, "c": 6.287, "beta": 114.46}, "sites": [["Y", "1a", 0, 0, 0], ["Mg", "1a", 0.066, 0, 0.5238], ["Mg", "1a", 0.5356, 0, 0.4709], ["Mg", "1b", 0.0648, 0.5, 0.4737], ["Mg", "1b", 0.0667, 0.5, 0.9674], ["Mg", "1b", 0.5598, 0.5, 0.9526], ["Mg", "1b", 0.561, 0.5, 0.4409], ["Mg", "2c", 0.2489, 0.2558, 0.2891], ["Mg", "2c", 0.2593, 0.2385, 0.8013], ["Mg", "2c", 0.7367, 0.2252, 0.2489], ["Mg", "2c", 0.7375, 0.2599, 0.7526], ["Co", "1a", 0.4924, 0, 0.9865]], "relaxed_in": "r²SCAN", "starting_structure": "a calculated one from the Alexandria database"}, "ground_state": {"method": "r²SCAN", "program": "dft", "energy_above_hull_meV_per_atom": 79}, "notes_on_the_results": {"notes": ["By their coarse meshes of k-points, the list's energies can be several meV off.", "The crystal's relaxation began in space group Amm2 with 16 atoms in the primitive cell, and didn't keep that symmetry.", "Spins are opposed in all of the Co–Co pairs at 6.17 Å and in all at 6.29 Å. The spins form alternating (1 1 −1) layers, 4.7 Å apart. With its spins parallel, the net moment is 1.54 μB per formula unit, which counts the spin outside the spheres too.", "This is the lowest state found from 18 collinear starts. The list's distances and energies, per Co, are from rougher runs with fewer k-points, on one structure close to the final one. With the two compared states relaxed and with the full k-points, this state lies 7.1 meV per Co below parallel spins. The list leaves out further states, from +2.2 up.", "Parallel spins gain 150 meV per Co by a distortion that changes the crystal's symmetry, to which an opposed order led, and the comparison allows for that."]}}